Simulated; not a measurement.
{"series": "Liners between two crystals of VSi2(0001)", "what_changes": "the liner, which is one sheet, a film of about 1 nm, or a few such films", "about": "These values are gathered from the members' own records, and the series may have further members that aren't given here. A pair of members is compared in the methods that have both. The methods disagree on it if two put it in opposite orders, each by more than any stated margin, and it's otherwise too close to tell if one is within that margin. Signs are counted likewise. A percentage is null where the mean size is within the margin. Agreement between methods doesn't show that they're right.", "quantities": [{"quantity": "the specific resistance at 300 K, in fΩ m²", "methods_and_checks": ["Landauer transmission at zero bias between perfect leads, by plane-wave DFT, with every method on one structure. The value is 1/G − (1/G₁ + 1/G₂)/2, where G₁ and G₂ are the ballistic conductances of the two leads alone. This method missed its lab check. On sharp joins of 27 pairs of elemental metals, the main method differed from the resistances measured in cold, mostly sputtered multilayers by a factor of 1.8 on average, with 16 too high, and several off by over threefold. A magnet counted by a quarter of the sum of its two spins' resistances. Without the 4 pairs that mix most in those samples the mean factor was 1.6. Where two pairs' measurements differ by over 75%, it ordered them rightly 83% of the time. Through a layer of h-BN it was many orders of magnitude under the one measurement, whose transferred sheet may not have been in clean contact. We found no usable measurement for a conducting liner, a residue or a compound's join."], "members": [{"member": "4 atomic planes of Ru(0001)", "note": "1:3:1 cells of VSi2:Ru:VSi2, with their closest rows 0° apart and strains of up to 2.2%.", "r²SCAN": 4.11, "PBEsol": 3.99, "LAK": 4.21}, {"member": "7 atomic planes of N-terminated TiN(111)", "note": "3:7:3 cells of VSi2:TiN:VSi2, with their closest rows of metal or Si atoms 18° apart and strains of up to 0.6%. These resistances are without spin. Other forms, in r²SCAN: 6.07 (0.01 J/m² higher).", "r²SCAN": 5.78, "PBEsol": 5.32, "LAK": 6.06}, {"member": "7 atomic planes of Ta-terminated rock-salt TaN(111)", "note": "3:7:3 cells of VSi2:TaN:VSi2, with their closest rows of metal or Si atoms 18° apart and strains of up to 3.1%. These values are for the TaN's ideal Ta face. The lowest form that we found with N moved out from beneath such a face (1 N at the lower face and 1 N at the upper face, where each plane has 7 sites) is 0.17 J/m² lower in r²SCAN (1.8% of the two interfaces' summed works). Its resistance in fΩ m² is 6.93 in r²SCAN, 6.36 in PBEsol and 7.15 in LAK.", "r²SCAN": 5.67, "PBEsol": 4.82, "LAK": 6.26}], "agreement": {"margin": 0.02, "all methods": {"on_each_member's_sign": {"agree": 3, "disagree": 0}, "on_each_pair's_order": {"agree": 2, "disagree": 1}}, "PBEsol against r²SCAN": {"on_each_member's_sign": {"agree": 3, "disagree": 0}, "on_each_pair's_order": {"agree": 3, "disagree": 0}, "mean_difference": -0.477, "mean_absolute_difference_as_percent_of_the_mean_size": 9.2, "mean_absolute_difference_in_changes_between_members_as_percent_of_their_mean_size": 43.7}, "LAK against r²SCAN": {"on_each_member's_sign": {"agree": 3, "disagree": 0}, "on_each_pair's_order": {"agree": 2, "disagree": 1}, "mean_difference": 0.323, "mean_absolute_difference_as_percent_of_the_mean_size": 6.2, "mean_absolute_difference_in_changes_between_members_as_percent_of_their_mean_size": 29.3}}}, {"quantity": "the work of adhesion (the least, where several interfaces were parted), in J/m²", "methods_and_checks": ["Plane-wave DFT, at 0 K, with the other methods as single points. Works of adhesion missed our lab check, on 12 similar pairs, nearly all with Cu. Clean cells at 0 K differed from the measurements, most of which were made hot, by 99% of their size on average (10 too high)."], "members": [{"member": "4 atomic planes of Ru(0001)", "note": "1:3:1 cells of VSi2:Ru:VSi2, with their closest rows 0° apart and strains of up to 2.2%.", "r²SCAN": 4.75, "PBEsol": 5.2, "RPBE": 4.18}, {"member": "7 atomic planes of N-terminated TiN(111)", "note": "3:7:3 cells of VSi2:TiN:VSi2, with their closest rows of metal or Si atoms 18° apart and strains of up to 0.6%. ", "r²SCAN": 2.57, "PBEsol": 3.29, "RPBE": 1.98}, {"member": "7 atomic planes of Ta-terminated rock-salt TaN(111)", "note": "3:7:3 cells of VSi2:TaN:VSi2, with their closest rows of metal or Si atoms 18° apart and strains of up to 3.1%. These values are for the TaN's ideal Ta face. The lowest form that we found with N moved out from beneath such a face (1 N at the lower face and 1 N at the upper face, where each plane has 7 sites) is 0.17 J/m² lower in r²SCAN (1.8% of the two interfaces' summed works). Parting that form where it has such N takes 4.00 and 4.03 J/m² in r²SCAN, counted to bare TaN that keeps the moved N, and not to the ideal bare face, which mostly lies higher.", "r²SCAN": 4.67, "PBEsol": 5.0, "RPBE": 4.16}], "agreement": {"margin": 0.05, "all methods": {"on_each_member's_sign": {"agree": 3, "disagree": 0}, "on_each_pair's_order": {"agree": 2, "disagree": 0, "too_close_to_tell": 1}}, "PBEsol against r²SCAN": {"on_each_member's_sign": {"agree": 3, "disagree": 0}, "on_each_pair's_order": {"agree": 3, "disagree": 0}, "mean_difference": 0.5, "mean_absolute_difference_as_percent_of_the_mean_size": 12.5, "mean_absolute_difference_in_changes_between_members_as_percent_of_their_mean_size": 17.9}, "RPBE against r²SCAN": {"on_each_member's_sign": {"agree": 3, "disagree": 0}, "on_each_pair's_order": {"agree": 2, "disagree": 0, "too_close_to_tell": 1}, "mean_difference": -0.557, "mean_absolute_difference_as_percent_of_the_mean_size": 13.9, "mean_absolute_difference_in_changes_between_members_as_percent_of_their_mean_size": 3.7}}}]}